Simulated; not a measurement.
{"formula": "Ta3GeB2", "space_group": "P6_3/mmc", "property": "orbital make-up of the electronic states", "method": {"name": "r²SCAN, with Löwdin's projections of the states", "program": "our DFT code", "known_error": "In our tests on 61 crystals, our DFT code and VASP agreed within 0.05 eV on a centre and 1 point on a share nine times in ten, but another choice of orbitals often changes a share by 10 to 60% of itself, and typically moves a centre by 0.1 eV, or by 0.3 for an early metal's d and 0.7 for a metal's p."}, "notes": ["Our DFT code projects the states on free atoms' orbitals, made orthogonal by Löwdin's method, and our own script averages over energy, so counts and shares are approximate.", "A shell's centre is the mean energy of the middle 80% of its filled states, over all its element's atoms, and its marks are the means around their 10% and 90% points. Its count includes its share of the bonds, so a formally empty shell has one too.", "Energies are from the Fermi level, and states are counted down to −17 eV. A shell may have gaps between its marks, so its centre is a mean and needn't be a level. Weight in a distant band can pull a mark far out, and the centre too.", "Densities of states are of both spins, and are converged to about 5%, except beside narrow peaks and in dips. Those at the Fermi level are averaged over about 0.1 eV, so beside a steep edge they take in its tail.", "The rest of the states lies in shells that aren't named, such as most elements' outer s, or in no orbital, as between the atoms. Most metals' empty p shells aren't projected on, so their neighbours' counts and shares take in part of that weight.", "These states are calculated without spin–orbit coupling, which would split Ta 5d."], "values": {"filled_shells": {"Ta 5d": {"electrons_per_atom": 3.9, "centre_eV": -3.27, "lower_mark_eV": -7.4, "upper_mark_eV": -0.9}, "Ge 4s": {"electrons_per_atom": 1.4, "centre_eV": -9.09, "lower_mark_eV": -11.2, "upper_mark_eV": -5.2}, "Ge 4p": {"electrons_per_atom": 2.8, "centre_eV": -3.4, "lower_mark_eV": -7.1, "upper_mark_eV": -1.4}, "B 2p": {"electrons_per_atom": 2.5, "centre_eV": -3.36, "lower_mark_eV": -6.0, "upper_mark_eV": -1.8}}, "states_at_the_fermi_level_per_eV_per_atom": 0.38, "mean_states_per_eV_per_atom_in_ranges_from_the_fermi_level": {"−1.5 to 0 eV": 0.26, "−0.3 to 0 eV": 0.37, "0 to 0.3 eV": 0.3, "0 to 1.5 eV": 0.34}, "shares_at_the_fermi_level_percent": {"Ta 5d": 77, "Ge 4p": 12, "B 2p": 7, "Ge 4s": 1, "the rest": 3}, "states_at_the_fermi_level_per_eV_per_atom_of_its_element": {"Ta 5d": 0.59, "Ge 4s": 0.013, "Ge 4p": 0.28, "B 2p": 0.084}}, "structure": {"cell": {"a": 3.268, "c": 17.914}, "sites": [["Ta", "2a", 0, 0, 0], ["Ta", "4f", "1/3", "2/3", 0.141], ["Ge", "2b", 0, 0, 0.25], ["B", "4f", "1/3", "2/3", 0.5743]], "relaxed_in": "r²SCAN", "starting_structure": "a calculated one from the Open Quantum Materials Database"}, "ground_state": {"method": "r²SCAN", "program": "our DFT code", "energy_above_hull_meV_per_atom": 91, "magnetic_order": "none"}, "notes_on_the_results": {"notes": ["Within 1.5 eV of the Fermi level the density of states, per eV and atom and averaged over about 0.1 eV, is highest (0.48) at +1.20 eV. Within 1.5 eV of the Fermi level it is lowest (0.15) at −0.90 eV."]}, "run_times": {"this_property": ["Our DFT code, r²SCAN single point with density of states (12 atoms, 507 k-points, 2,116-point k-mesh for the density of states): 12 s on 16 vCPUs (AMD EPYC)."]}}